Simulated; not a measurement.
{"formula": "LiPaSn2S5", "space_group": "Cmc2_1", "property": "relaxed structure and formation energy", "method": {"name": "r²SCAN+rVV10", "program": "dft", "known_error": "On compounds of Pa to Cm in our tests, with or without rVV10, it missed over 50 measured formation enthalpies by 0.07 to 0.08 eV per atom and 147 volumes by 2.2% on average. Its competing phases and elements may have used any of our builds. Put on one zero, their energies agreed within 0.13 meV per atom in nine of ten, but about one magnetic run in fifty ended in another state."}, "notes": ["The values with spin–orbit coupling rest on a further run, with no atom moved. All the others leave it out. With Pa to Cm we haven't tested the coupling's effect on the formation energy against measurement, and it can differ much between functionals and between programs.", "The hull is built from a list of measured and predicted phases of these elements, in the same method. Most of those were relaxed by a learned potential and then loosely by DFT, which in a few left the potential's cell as it was.", "In our tests the cohesive energies of Th to Cm missed by up to 1 eV per atom.", "A label such as Sn1 counts that element's sites, in the structure's order.", "Our list of phases has no other structure of this formula, so none was compared.", "Few compounds of Pa have been made, so a missing competing phase is likelier than usual.", "Protactinium has no stable isotope, so this crystal is radioactive.", "With spin–orbit coupling a gap in r²SCAN+rVV10 is usually too narrow, so it needn't be nearer the real one than the gap without."], "caution": "Some of these results are doubtful; see the notes after them.", "values": {"formation_energy_eV_per_atom": -1.138, "energy_above_hull_meV_per_atom": 54, "cohesive_energy_eV_per_atom": 4.56, "band_gap_eV": 0.67, "gap_is_direct": true, "least_direct_gap_eV": 0.67, "density_g_per_cm3": 4.81, "volume_Å3_per_atom": 24.4, "magnetic_order": "none", "formation_energy_with_spin_orbit_eV_per_atom": -1.141, "band_gap_with_spin_orbit_eV": 0.5, "least_direct_gap_with_spin_orbit_eV": 0.55, "dimensions_of_bonding": 3, "is_polar": true, "nearest_neighbours_Å": {"Li–S": 2.39, "Pa–S": 2.62, "Sn–S": 2.62}, "neighbours": {"Li": "5 S (4 at 2.39 to 2.62 and 1 at 3.22 Å) [distorted LiS₅ trigonal bipyramid]", "Pa": "6 S at 2.62 to 2.68 Å [PaS₆ octahedron, angles 82 to 99°]", "Sn1": "6 S at 2.71 to 3.13 Å", "Sn2": "3 S (2 at 2.62 and 1 at 2.74 Å) [SnS₃ trigonal pyramid]", "S1": "1 Li at 2.39 Å and 4 Sn (2 at 2.62 and 2 at 3.13 Å)", "S2": "1 Pa at 2.66 Å, 2 Sn at 2.71 Å and 1 Li at 3.22 Å", "S3": "2 Pa at 2.62 Å and 1 Li at 2.62 Å", "S4": "2 Pa at 2.68 Å and 1 Sn at 2.78 Å", "S5": "2 Li at 2.43 Å, 1 Pa at 2.63 Å and 2 Sn at 2.74 and 3.11 Å"}, "shortest_distances_of_other_pairs_Å": {"Li–Pa": 3.56, "Sn–Sn": 3.77, "Pa–Sn": 3.82, "Li–Sn": 3.96, "Li–Li": 4.0, "Pa–Pa": 4.0}, "lowest_mixture_of_other_formulas": [{"formula": "SnS", "space_group": "Pnma", "share_of_atoms": 0.444, "formation_energy_eV_per_atom": -0.522, "structure_is_from": "the Materials Project"}, {"formula": "Li3PaS4", "space_group": "P2/c", "share_of_atoms": 0.296, "formation_energy_eV_per_atom": -1.688, "structure_is_from": "Alexandria"}, {"formula": "Pa2S5", "space_group": "C2/c", "share_of_atoms": 0.259, "formation_energy_eV_per_atom": -1.776, "structure_is_from": "Alexandria"}], "energy_above_that_mixture_meV_per_atom": 54}, "structure": {"cell": {"a": 3.996, "b": 17.241, "c": 12.752}, "sites": [["Li", "4a", 0, 0.0515, 0], ["Pa", "4a", 0, 0.2848, 0.4322], ["Sn", "4a", 0, 0.3962, 0.8083], ["Sn", "4a", 0, 0.4059, 0.1817], ["S", "4a", 0, 0.0037, 0.1762], ["S", "4a", 0, 0.1308, 0.4467], ["S", "4a", 0, 0.1964, 0.0625], ["S", "4a", 0, 0.2353, 0.7948], ["S", "4a", 0, 0.4348, 0.393]], "relaxed_in": "r²SCAN+rVV10", "before_relaxation": {"source": "a calculated one from the Alexandria database", "space_group": "Cmc2_1", "cell": {"a": 4.025, "b": 17.423, "c": 13.206}, "sites": [["Li", "4a", 0, 0.0563, 0], ["Pa", "4a", 0, 0.2832, 0.4251], ["Sn", "4a", 0, 0.3991, 0.8134], ["Sn", "4a", 0, 0.4082, 0.1834], ["S", "4a", 0, 0.0068, 0.1745], ["S", "4a", 0, 0.1314, 0.4469], ["S", "4a", 0, 0.199, 0.0505], ["S", "4a", 0, 0.2383, 0.7928], ["S", "4a", 0, 0.4328, 0.3908]]}}, "notes_on_the_results": {"notes": ["DFT reaches this structure both by itself and after a learned potential has taken the relaxation's first steps. No distortion of lower symmetry was looked for, except any that an order of spins or orbitals brings, so the crystal may be unstable against one.", "With a gap as narrow as this crystal's, r²SCAN+rVV10 can put the wrong valley lowest, as it does in Ge.", "Through its 5 S, Li shares edges with 2 Pa and 2 Sn, and corners with 2 Li (Li–S–Li 111°), 1 Pa and 6 Sn. Through its 6 S, Pa shares edges with 2 Li, 2 Pa and 2 Sn, and corners with 1 Li and 2 Sn. Through its 6 S, Sn1 shares a face with 1 Sn, edges with 2 Li, 2 Pa and 2 Sn, and corners with 2 Li, 1 Pa and 2 Sn (Sn–S–Sn 146°). Through its 3 S, Sn2 shares a face with 1 Sn, and corners with 4 Li, 1 Pa and 4 Sn (Sn–S–Sn 100 to 146°).", "The formation energy is relative to bcc Li, tetragonal Pa, grey Sn and orthorhombic S₈.", "No moments survive from a start with parallel spins.", "The band gap is direct, at Γ.", "Spin–orbit coupling changes the gap by at most a third, and on average narrows the direct gaps by under a third of the least one, so the bands are taken not to be inverted by it.", "At its size, the gap in r²SCAN+rVV10 is typically 20 to 40% too narrow, by our tests, and can be under half the real one."]}, "run_times": {"relaxation_and_ground_state": ["The learned potential PET-MAD, first guess at the structure, which DFT may not use (18 atoms): 10 s on 4 vCPUs (AMD EPYC).", "r²SCAN+rVV10 single point, 3 runs (18 atoms): from 27 s (40 k-points) to 42 s (24 k-points, spin-polarised) on 4 vCPUs (Intel Xeon), summing to 1.8 min.", "r²SCAN+rVV10 single point, 2 runs (18 atoms, 160 k-points): 10 to 14 s each on 16 vCPUs.", "r²SCAN+rVV10 relaxation, 4 runs (18 atoms): from 15 s (24 k-points, 4 steps) to 49 s (120 k-points, 2 steps) on 16 vCPUs (Intel Xeon), summing to 2.2 min.", "r²SCAN+rVV10 single point with band energies, 2 runs (18 atoms, 81 k-points): 12 s (bands at 4 k-points) and 24 s (bands at 84 k-points) on 16 vCPUs (Intel Xeon).", "r²SCAN+rVV10+SOC single point with band energies, 2 runs (18 atoms, 40 k-points): 35 s (with a search for the band edges over many further k-points) and 53 s (bands at 12 k-points) on 16 vCPUs (Intel Xeon).", "Together these used 83 vCPU-minutes."]}}